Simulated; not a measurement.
{"material": "amorphous In₇₀Zn₂₀Sn₁₀ oxide", "nominal_atomic_percent": {"In": 28.57, "O": 59.18, "Sn": 4.08, "Zn": 8.16}, "how_its_cells_were_made": "The learned potential PET-MAD-S 1.6 cooled 6 melts of about 98 atoms (starting temperature 3100 to 3800 K) at 74 to 250 K/ps, with its pressure corrected to DFT's, to 45% of their starting temperature, and then to 300 K in a few ps. VASP, in r²SCAN+rVV10 without spin, then relaxed each glass's atoms and volume at 0 K. Springs kept the hot anions from pairing. So fast a quench leaves more disorder than a real glass has, and the composition may really crystallise or unmix.", "cell": "Number 1 of 6. One cell's values scatter about the glass's.", "atoms_in_the_cell": {"In": 28, "O": 58, "Sn": 4, "Zn": 8}, "structure": {"method": "A learned potential's quench, last relaxed in r²SCAN+rVV10 by our DFT code.", "cubic_cell_side_angstrom": 10.865, "positions_angstrom": {"In": [[5.23, 7.44, 4.26], [2.59, 1.63, 3.44], [0.56, 8.45, 0.26], [10.51, 5.68, 1.75], [6.22, 9.42, 10.76], [1.95, 6.73, 6.8], [5.24, 3.5, 3.7], [2.96, 9.01, 2.23], [7.74, 9.23, 5.42], [10.36, 7.2, 5.05], [8.07, 4.72, 3.33], [8.18, 5.49, 7.14], [2.66, 9.6, 5.55], [3.11, 4.04, 9.04], [9.19, 8.52, 8.25], [10.65, 2.37, 8.15], [5.1, 6.87, 7.4], [5.58, 10.77, 3.49], [7.33, 0.53, 8.37], [8.39, 3.39, 10.4], [4.08, 10.05, 8.38], [5.55, 5.7, 1.37], [9.62, 0.25, 10.65], [2.89, 4.06, 1.39], [3.23, 7.13, 10.03], [5.29, 1.83, 0.27], [8.3, 8.19, 2.33], [2.47, 6.02, 3.87]], "O": [[4.98, 8.25, 9.2], [2.6, 0.1, 9.46], [6.46, 2.9, 9.78], [0.01, 6.85, 7.53], [5.88, 8.3, 6.14], [4.0, 7.04, 2.54], [2.45, 8.77, 7.56], [9.63, 7.41, 0.82], [4.07, 9.38, 3.96], [6.08, 5.51, 3.5], [0.91, 8.43, 2.4], [9.63, 9.06, 4.3], [8.9, 1.59, 9.12], [5.55, 0.21, 9.54], [10.09, 4.02, 3.1], [3.29, 2.61, 10.62], [6.18, 0.21, 1.45], [3.96, 5.35, 10.82], [1.64, 5.64, 1.97], [1.5, 2.43, 1.78], [1.67, 2.44, 5.13], [2.72, 8.76, 0.22], [3.83, 0.12, 6.54], [4.56, 1.59, 4.12], [8.87, 1.92, 1.01], [1.12, 4.1, 8.43], [5.06, 3.49, 1.6], [3.25, 4.06, 3.52], [3.32, 6.04, 8.24], [10.11, 4.6, 10.86], [6.78, 1.95, 6.93], [9.3, 4.16, 8.35], [8.01, 9.78, 9.79], [1.12, 6.65, 10.14], [0.93, 0.82, 7.16], [7.96, 4.31, 5.44], [6.73, 8.78, 3.56], [10.07, 1.08, 3.51], [0.8, 5.49, 5.19], [0.38, 1.67, 10.08], [1.49, 10.7, 4.14], [6.65, 7.61, 0.88], [8.73, 6.64, 9.04], [0.53, 10.62, 1.02], [3.82, 6.45, 5.57], [7.57, 4.98, 1.04], [6.26, 5.25, 7.81], [3.99, 3.02, 7.55], [9.84, 2.4, 6.01], [1.55, 7.89, 5.02], [7.27, 2.72, 3.49], [3.25, 0.33, 1.73], [7.43, 0.36, 4.53], [8.97, 10.08, 1.78], [8.62, 7.38, 6.28], [8.47, 10.13, 7.12], [10.65, 9.47, 9.42], [9.18, 6.53, 3.34]], "Sn": [[7.95, 2.23, 5.37], [10.73, 10.12, 2.95], [10.67, 5.52, 9.11], [1.98, 1.03, 0.22]], "Zn": [[0.23, 1.0, 5.33], [10.44, 2.45, 2.04], [1.19, 10.21, 8.35], [5.84, 3.34, 7.94], [8.1, 0.92, 2.54], [0.18, 3.71, 4.86], [2.83, 1.8, 6.63], [8.08, 6.52, 10.79]]}}, "density": {"method": "The volume that VASP's r²SCAN+rVV10 gave after the learned potential's quench.", "known_error": "It was 4% from the measured density (root mean square) in 45 oxide glasses and dense films.", "g_per_cm3": 6.66}, "thermal_conductivity": {"method": "Calculated by the harmonic theory of Allen and Feldman, in r²SCAN+rVV10 without spin, by our plane-wave PAW DFT code. That relaxed the cell's atoms again at its volume, to 0.003 eV/Å, and found its force constants by perturbation theory, at 500 eV and Γ. They were interpolated to 4×4×4 wavevectors, with the long-ranged forces of the Born charges. A mode's diffusivity sums its couplings to the others by the heat flux, and we gave that sum's delta function a Gaussian's standard deviation of 1 meV, which is four spacings of the lower half of the modes. The modes have Bose–Einstein statistics, and the structure is frozen at every temperature. Anharmonicity, the long free paths of sound waves, any electrons' heat and a film's interfaces are left out.", "known_error": "It usually reads low, and it failed its check on films. For about 55 bulk oxide glasses at room temperature, it gave a median 0.8 of the measured value, and 0.65 to 1.1 for eight in ten. About a quarter of those were measured as diffusivities, which we multiplied by our own heat capacities. For 19 oxide and nitride films the median was 0.8 too, but that range was 0.5 to 1.6, and it predicted the changes between one laboratory's films no better than assuming none. In–Zn and In–Ga–Zn oxides read 0.45 to 0.75, and no oxide of Hf or Zr could be checked. Other temperatures are nearly unchecked, and the cold values can be much lower still, as Si₃N₄'s was at 100 K.", "at_300_k_w_per_m_k": 0.78, "along_x_y_and_z_at_300_k_w_per_m_k": [0.755, 0.779, 0.806], "by_temperature_w_per_m_k": {"100 K": 0.439, "150 K": 0.576, "200 K": 0.671, "250 K": 0.736, "300 K": 0.78, "400 K": 0.832, "500 K": 0.86, "600 K": 0.877}}, "dielectric_response": {"method": "Perturbation theory in r²SCAN+rVV10 by our DFT code, on a shifted 2×2×2 mesh, with the ions' part from the harmonic modes at Γ. One soft mode can dominate that part in a cell.", "known_error": "These weren't themselves checked against measurements. In 356 oxide cells both constants were a median 2% above those of a method in VASP, whose static constant erred by about 25% against measured oxides. That one was 1.6 to 1.8 times too high for five of nine films with much La or Zr, and only 0.4 to 0.6 of the four highest measured constants, those of Nb₂O₅, SrTa₂O₆, LaLuO₃ and a bismuth borate.", "electronic_dielectric_constant": 4.54, "static_dielectric_constant": 13.8, "mean_born_charges_e": {"In": 3.24, "O": -2.14, "Sn": 3.96, "Zn": 2.16}}, "notes_on_the_results": {"remarks": ["3 of the 6 melts showed Bragg peaks at first, and ended amorphous only when cooled again, faster."]}, "run_times": ["r²SCAN+rVV10 relaxation, perturbation theory with a field and Allen–Feldman sums in our DFT code (98 atoms): 641 s on 16 vCPUs (AMD EPYC)."]}